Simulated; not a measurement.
{"step": "H in the O vacancy + H on a nearby anion → the vacancy + H₂, in a cell of charge +2", "site": "a vacancy of O", "place": "1.3 Å into the amorphous InGaZnO₄ from interface 2, amorphous InGaZnO₄ over amorphous SiO₂", "stack": "amorphous SiO₂ on amorphous InGaZnO₄ (model 2)", "series": ["the reactions of one O vacancy (at O227, a vacancy of O) in a stack of amorphous SiO₂ on amorphous InGaZnO₄ (model 2), by the reagent", "the step H in the O vacancy + H on a nearby anion → the vacancy + H₂, in a cell of charge +2, at the O vacancy of amorphous InGaZnO₄ in a stack of amorphous SiO₂ on amorphous InGaZnO₄ (model 2), by its depth at interface 2, amorphous InGaZnO₄ over amorphous SiO₂"], "model": "The clean cell has 245 atoms and is 11.0 × 11.0 Å in the plane. It repeats 14 Å of amorphous InGaZnO₄ and 13 Å of amorphous SiO₂, with no vacuum. The periodic stack has 14 Å of amorphous InGaZnO₄ and 13 Å of amorphous SiO₂, with two abrupt interfaces and no hydrogen. Both glasses were melted and quenched together, with walls to keep their cations from mixing, on the learned potential NEP89, and then annealed on the learned potential PET-MAD, while a restraint kept the layers from polarising along the normal. This one was chosen from 8 that r²SCAN relaxed, by their energies, gaps, built-in fields and odd coordinations. r²SCAN aged it by keeping whichever of 280 local disturbances lowered it, and relaxed its atoms and its period at a fixed area. It is one model of many possible local structures.", "method": "Plane-wave PAW DFT in our DFT code, with waves that fade out about a cutoff of 510 eV and end at 561, the one k-point (¼, ¼, ¼) and 0.01 eV of Gaussian smearing. A model of springs sketched routes for this step, with its possible partners and the sides from which they meet. A learned potential followed those, and proposed 4 routes. The meta-GGA r²SCAN took a single point at each one's top, and relaxed the ends of each, with all atoms free in a fixed lattice. It ran a climbing-image nudged elastic band of five inner images on 1 of them. The screened hybrid HSE06 then relaxed that route's ends and band again. The values in the double range-separated hybrid HISS are single points on HSE06's structures. A charge's periodic images are removed by this study's own solution of Komsa and Pasquarello's model for layered dielectrics. A band edge is the bulk's in the same functional, lined up by the potential in its layer. Every functional's start, top and end were solved with a search for lower electronic states. This is one step at one site of one model, and another mechanism can be lower. The energies have no vibrations, tunnelling or temperature.", "known_errors": "Against 10 measured activation energies of H₂'s reaction with dangling bonds and of the H's loss, with zero-point terms, HSE06 was 0.35 eV off on average (16% of their size). That missed our marks, but beat predicting no change between like cases. The others' mean misses were: HISS 0.36 eV (17%), r²SCAN 0.39 eV (18%). At the Si and Ge of a channel, its barriers counted from H₂ in the gas were on average 0.33 eV too low (21%), and its energies to free an H atom 0.48 eV too high (18%). Some of the measured barriers count from H₂ dissolved in the oxide, which could move that first error by 0.1 eV (6%) either way. Those are all in Si, SiGe, SiC or SiO₂, and no other material's, passivant's or step's energy was checked. In 162 cases drawn at random, a wider search from another seed found a top over 0.1 eV lower in r²SCAN for 11, by up to 1.05 eV (65% of its barrier). In 124 cases, VASP's r²SCAN barrier on the same structures differed by 0.01 eV on average (0.9%).", "notes": ["In r²SCAN another route's start, with the reactants placed otherwise, lies 0.10 eV under this one's, so the barrier from there is that much higher."], "conventions": "The reaction energy is the end's less the start's. Each is this route's own local minimum, with the reactants or the products side by side, and their lowest form can lie well under it. Atoms keep their numbers in the clean stack, but for added ones and the site's own H, which follow those, and z runs across the layers. Each near atom is given in one periodic image, so a bond may cross the cell's edge. An IAO charge is an atom's charge in our DFT code's intrinsic atomic orbitals. This thin cell's gap is wider than the bulk's, so it can hold a carrier on atoms that it would leave in a thick layer.", "bonds_in_HSE06": {"broken": ["In35–H246", "O68–H247"], "formed": ["H246–H247"]}, "barrier_eV": {"HSE06": 0.37, "HISS": 0.43, "r²SCAN": 0.26}, "reverse_barrier_eV": {"HSE06": 0.18, "HISS": 0.25, "r²SCAN": 0.17}, "reaction_energy_eV": {"HSE06": 0.18, "HISS": 0.17, "r²SCAN": 0.09}, "agreement_of_the_functionals": {"spread_of_the_barrier": "0.17 eV, or 46% of HSE06's barrier", "all_give_the_reaction_energy_one_sign": true}, "paths": {"HSE06": {"distance_along_it_angstrom": [0.0, 0.44, 0.85, 1.21, 1.49, 1.93, 2.21], "uncorrected_energy_eV": [0.0, 0.06, 0.38, 0.27, 0.23, 0.2, 0.19], "lengths_angstrom": {"In22–H246": [2.16, 2.15, 2.31, 2.32, 2.36, 2.48, 2.57], "In35–H246": [1.97, 2.04, 2.19, 2.3, 2.37, 2.46, 2.46], "Zn53–H246": [2.8, 2.85, 2.74, 2.72, 2.66, 2.62, 2.68], "O68–H247": [0.99, 1.01, 1.36, 1.75, 1.88, 2.03, 2.06], "H246–H247": [1.41, 1.28, 0.89, 0.77, 0.76, 0.76, 0.76]}}, "r²SCAN": {"distance_along_it_angstrom": [0.0, 0.37, 0.76, 1.13, 1.45, 1.84, 2.11], "uncorrected_energy_eV": [0.0, 0.03, 0.26, 0.17, 0.13, 0.1, 0.09], "lengths_angstrom": {"In22–H246": [2.17, 2.15, 2.3, 2.32, 2.36, 2.48, 2.56], "In35–H246": [1.98, 2.04, 2.19, 2.3, 2.37, 2.46, 2.46], "Zn53–H246": [2.77, 2.82, 2.72, 2.7, 2.64, 2.6, 2.66], "O68–H247": [1.0, 1.02, 1.36, 1.75, 1.9, 2.03, 2.07], "H246–H247": [1.36, 1.27, 0.9, 0.77, 0.76, 0.76, 0.76]}}}, "hydrogen's_vibrations_in_r²SCAN": {"moving_atoms_with_all_others_held": ["H246", "H247"], "harmonic_modes_per_cm": {"start": [563, 808, 969, 1098, 1272, 2887], "top": [278, 459, 574, 1182, 1272, 2240], "end": [267, 464, 489, 648, 727, 4145]}, "note": "The top's unstable mode needs atoms that are held here, so it isn't among these, and the top's zero-point term keeps a mode too many.", "zero_point_energy_to_add_eV": {"barrier": {"H": -0.099, "D": -0.07}, "reverse_barrier": {"H": -0.046, "D": -0.032}, "reaction_energy": {"H": -0.053, "D": -0.038}}}, "rates": {"about": "Estimates as (kT/h) exp(−barrier/kT), with any zero-point term above, and with no entropy or tunnelling. They are for atoms that already lie as at that end, so the supply of a reactant isn't in them. A barrier under 0.15 eV has none, nor has a path with no top between its ends, or an end that is held or that lies over a dip. The isotope ratio is from the harmonic partition functions of the modes above. An error of 0.1 eV is a factor of 18 at 125 °C, and of 6 at 400 °C.", "forward at 125 °C": {"log10_per_second": {"HSE06": 9.5, "HISS": 8.7, "r²SCAN": 10.9}, "spread_in_decades": 2.2, "rate_over_that_with_D_for_every_moving_H": 1.8}, "forward at 400 °C": {"log10_per_second": {"HSE06": 11.1, "HISS": 10.7, "r²SCAN": 11.9}, "spread_in_decades": 1.2, "rate_over_that_with_D_for_every_moving_H": 1.3}, "reverse at 125 °C": {"log10_per_second": {"HISS": 10.3}, "rate_over_that_with_D_for_every_moving_H": 1.7}, "reverse at 400 °C": {"log10_per_second": {"HISS": 11.6}, "rate_over_that_with_D_for_every_moving_H": 1.5}}, "electrons_in_HSE06": {"gap of amorphous InGaZnO₄, eV": 2.62, "start": {"iao_charges": {"H246": -0.27, "H247": 0.34, "Zn53": 1.51, "In35": 1.11, "In22": 1.23, "O68": -0.84}, "localised orbitals over the valence edge of amorphous InGaZnO₄": [{"eV": 4.37, "spin": "both", "filling": 0.0, "largest_shares": {"In22": 0.11, "H246": 0.06, "In35": 0.04, "Zn42": 0.04}}]}, "top": {"iao_charges": {"H246": -0.18, "H247": 0.19, "Zn53": 1.51, "In35": 1.18, "In22": 1.26, "O68": -0.91}, "localised orbitals over the valence edge of amorphous InGaZnO₄": [{"eV": 4.32, "spin": "both", "filling": 0.0, "largest_shares": {"In22": 0.16, "H246": 0.05, "O206": 0.05, "O81": 0.04}}]}, "end": {"iao_charges": {"H246": 0.02, "H247": 0.04, "Zn53": 1.51, "In35": 1.18, "In22": 1.28, "O68": -0.97}, "localised orbitals over the valence edge of amorphous InGaZnO₄": [{"eV": 4.26, "spin": "both", "filling": 0.0, "largest_shares": {"In22": 0.2, "O206": 0.06, "O81": 0.05, "O92": 0.05}}]}}, "ends_in_HSE06": {"start": [{"atom": "H246", "bonds_angstrom": {"In35": 1.967}}, {"atom": "H247", "bonds_angstrom": {"O68": 0.989}}, {"atom": "Zn53", "bonds_angstrom": {"O135": 1.952, "O92": 1.988, "O139": 1.99, "O68": 2.07}, "bond_angles_degrees": [93.3, 98.0, 100.1, 118.8, 120.1, 124.6]}, {"atom": "In35", "bonds_angstrom": {"H246": 1.967, "O188": 2.041, "O225": 2.16, "O94": 2.178, "O209": 2.21}}, {"atom": "In22", "bonds_angstrom": {"O206": 2.02, "O209": 2.097, "O81": 2.17, "O83": 2.248}, "bond_angles_degrees": [77.5, 91.9, 96.1, 96.3, 105.3, 156.9]}, {"atom": "O68", "bonds_angstrom": {"H247": 0.989, "Zn53": 2.07, "Ga2": 2.129, "In31": 2.382}, "bond_angles_degrees": [91.1, 91.6, 92.1, 112.3, 114.2, 133.3]}], "end": [{"atom": "H246", "bonds_angstrom": {"H247": 0.756}}, {"atom": "H247", "bonds_angstrom": {"H246": 0.756}}, {"atom": "Zn53", "bonds_angstrom": {"O135": 1.988, "O68": 2.003, "O139": 2.017, "O92": 2.046}, "bond_angles_degrees": [89.6, 96.5, 98.5, 117.1, 123.7, 128.6]}, {"atom": "In35", "bonds_angstrom": {"O188": 2.031, "O225": 2.108, "O94": 2.142, "O209": 2.182, "O69": 2.243}}, {"atom": "In22", "bonds_angstrom": {"O206": 1.997, "O209": 2.108, "O81": 2.164, "O83": 2.169}, "bond_angles_degrees": [79.4, 93.1, 97.3, 104.3, 105.4, 162.5]}, {"atom": "O68", "bonds_angstrom": {"Ga2": 1.945, "Zn53": 2.003, "In31": 2.155}, "bond_angles_degrees": [110.9, 113.2, 134.5]}]}, "near_atoms_in_HSE06_angstrom": {"start": {"H247": [-0.21, -0.36, 0.03], "H246": [0.25, 0.97, -0.09], "O68": [-0.15, -1.33, 0.16], "Zn53": [1.91, -1.28, -0.11], "Ga2": [-0.76, -1.16, 2.19], "O225": [-1.92, 0.43, 1.79], "In35": [-1.1, 2.13, 0.76], "In31": [-1.32, -1.76, -1.87], "O217": [-2.69, -0.48, -0.94], "O198": [-1.25, 0.75, -2.55], "In22": [1.52, 1.98, -1.51], "O73": [0.6, -0.3, 2.98], "O209": [0.19, 3.33, -0.6], "O92": [2.82, -0.33, -1.59], "O135": [3.05, -0.5, 1.26], "O81": [2.92, 1.89, 0.14], "O124": [0.65, -2.42, -2.35], "O94": [-2.66, 2.11, -0.76], "O231": [-2.55, -2.12, 1.94], "Ga14": [3.05, 1.25, 2.03], "O84": [-0.19, -3.04, 2.52], "O206": [0.88, 1.81, -3.41], "O139": [2.35, -3.19, 0.22], "O188": [-0.58, 3.72, 1.94], "Zn43": [1.14, -3.93, -1.15], "Zn50": [4.33, 0.36, -0.33], "In39": [-1.62, -3.89, 1.08], "O69": [-3.08, 2.95, 2.07], "O83": [3.05, 3.52, -2.08], "Ga9": [4.04, 3.28, -0.48]}, "top, those over 0.1 Å from the start": {"H247": [0.0, 0.0, 0.0], "H246": [0.22, 0.86, -0.09], "Ga2": [-0.71, -1.15, 2.07], "In35": [-1.27, 2.21, 0.8], "In31": [-1.24, -1.73, -1.73], "O209": [0.14, 3.17, -0.58]}, "end, those over 0.1 Å from the start": {"H247": [0.3, 0.46, 0.31], "H246": [0.74, 1.02, 0.55], "O68": [-0.16, -1.55, 0.2], "Zn53": [1.81, -1.34, -0.1], "Ga2": [-0.7, -1.17, 2.03], "In35": [-1.36, 2.28, 0.8], "In31": [-1.21, -1.75, -1.67], "In22": [1.61, 2.01, -1.66], "O209": [0.1, 3.05, -0.62], "O94": [-2.79, 2.12, -0.79]}}, "run_times": ["r²SCAN relaxation in our DFT code (245 atoms): 64 s on 16 vCPUs (AMD EPYC).", "r²SCAN single point with a search for lower states in our DFT code, 4 runs (245 to 246 atoms): 119 to 296 s each on 16 vCPUs (AMD EPYC, Intel Xeon).", "sketches of the reaction's routes from a model of springs: 5 s on 2 vCPUs (AMD EPYC).", "searches for saddles and their ends with a learned potential, and not DFT (246 atoms): 69 s on one shared H100.", "r²SCAN single point in our DFT code, 4 runs (246 atoms): 38 to 66 s each on 16 vCPUs (AMD EPYC, Intel Xeon).", "r²SCAN relaxation of a reaction's end in our DFT code, 8 runs (246 atoms): 92 to 253 s each on 16 vCPUs (AMD EPYC, Intel Xeon).", "r²SCAN elastic band in our DFT code (246 atoms): 903 s on 16 vCPUs (Intel Xeon).", "HSE06 relaxation in our DFT code (245 atoms): 499 s on 16 vCPUs (AMD EPYC).", "HSE06 single point with a search for lower states in our DFT code, 4 runs (245 to 246 atoms): 36 to 40 s each on one H200.", "HSE06 relaxation of a reaction's end in our DFT code, 2 runs (246 atoms): 17 to 31 s each on one H200.", "HSE06 elastic band in our DFT code (246 atoms): 93 s on one H200.", "HISS single point with a search for lower states in our DFT code, 4 runs (245 to 246 atoms): 61 to 72 s each on one H200.", "r²SCAN displacements of hydrogen in our DFT code, 3 runs (246 atoms): 273 to 748 s each on 16 vCPUs (AMD EPYC, Intel Xeon)."]}